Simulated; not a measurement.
{"step": "RhF6* → RhF5* + F*", "covered_by": "Al*, 12 in the cell, or 11.9 a nm²", "face": "Rh(111)", "about": "Part of a network of reactions for the thermal atomic layer deposition of Rh on itself. The slab was cut from the crystal at rev-vdW-DF2's lattice (a = 3.811 Å), and is 6.6 Å thick, with its lowest 50% of atoms held. In rev-vdW-DF2's tests of this slab with Cl, CO and an adatom, a finer k-mesh than the energies' moved an energy of adsorption by up to 0.01 eV (0.6%), a wider cell (where the site was the same) by 0.04 eV (2.1%), and more held layers by 0.06 eV (3.0%), where the percentages are of those energies' mean size. The clean slab has no moment in rev-vdW-DF2, but r²SCAN+rVV10 has a magnetic state that is 3 meV an atom lower, which isn't used.", "method": "Plane-wave PAW DFT in our DFT code. rev-vdW-DF2 made the structures and vibrations, from starts that learned potentials proposed, and r²SCAN+rVV10, optB88-vdW and RPBE are single points on those structures. optB88-vdW is close kin to rev-vdW-DF2, so their agreement shows little. RPBE has no dispersion, so it binds large fragments too weakly, to the slab and to each other. A star marks what is adsorbed. Energies are electronic, with no zero-point energy unless they say so. PET-MAD ran with D3 dispersion. The slab is Rh64, with its lowest 32 atoms held, in a cell of 1.01 nm² by 25 Å, with a dipole correction. Its k-mesh is 2×2 shifted for structures and 3×3 shifted for energies, which are extrapolated from a Gaussian smearing of 0.2 eV. Each energy had a search for lower electronic states. rev-vdW-DF2's also tested for a magnet, and the other methods have spin only where it found one. In a bond or a structure the slab's atoms are marked (s) and the layer's (l), and z is from the slab's highest atom under the layer alone. Atoms count as bonded within 1.22 times the sum of their covalent radii plus 0.1 Å, and hollows of different stacking aren't told apart. Wavenumbers are with the slab held still, so by the reduced mass the stretch of a bond to one of its atoms is too low, by up to about half where that atom is much the lighter. The layer is held still too, so the stretch of a heavy atom's bond to one of its light atoms can be several times too low. The layer serves as the surface. Its atoms stay near their places in the lowest arrangement found in which all touch the slab, and none of the slab's moves by over about 1.8 Å. Each energy is taken against that layer alone. Whatever the equation names is added to the whole layer. Whether such a layer would form, or last at a process's temperature, isn't tested here. Each reactant and product is at its lowest found, in a cell of its own with the whole layer. But RhF6* was sought by landing the free molecule, so a lower form may lie behind a barrier. A path may pass through such a form, and the values still count from the given one.", "the_layer_alone_in_rev-vdW-DF2": {"copies_by_their_bonds": {"Al to 3 Rh": 12}, "contacts_of_bonding_length_between_copies": {"Al–Al": 27}}, "search": "The learned potential PET-MAD began 18 scans and 40 guesses with the bonds half made, and refined the lowest. DFT tried 3 of its lowest paths, and a lower one may exist. Moves between sites are taken to be faster than the step.", "known_errors": ["Against 15 barriers of small molecules on Ru, Rh, Ir and NiAl, derived from measurements (three are those of functionals that match molecular beams, one of them RPBE), the mean absolute error was 0.41 eV (46% of the mean size) in rev-vdW-DF2, 0.50 (55%) in r²SCAN+rVV10, 0.35 (39%) in optB88-vdW and 0.16 (18%) in RPBE. On average rev-vdW-DF2 put the 7 from the gas 0.56 eV (77%) too low, the 5 splittings on the surface 0.29 eV (31%) too low and the 3 recombinations 0.28 eV (22%) too high. In rev-vdW-DF2, 29 differences between them of over 0.2 eV (0.87 on average) were 58% off, and 86% had the right sign. So rev-vdW-DF2 missed our pass mark (0.2 eV and 25%, with differences under 50% off and 85% right in sign). RPBE met it. Trends between faces are barely tested. No measured case had a halogen, a precursor or a large ligand, or was on Mo or a silicide.", "In all 26 whole reactions that were checked against tabulated enthalpies (of metal halides, carbonyls and RuO₄), all four methods put the way from the gaseous precursor to the film too far uphill, by a mean 1.6 to 1.9 eV a molecule (47% to 57% of the mean size). Their spread doesn't show this error, and how it's shared among the steps is unknown.", "That check is of clean faces. Among spectators only two values were checked, water's binding among O on Ru and CO's barrier to burning among O on Rh (with 0.44 of a layer, against the measured 0.5), and the mean absolute error was 0.18 eV (20% of the mean size) in rev-vdW-DF2, 0.33 (37%) in r²SCAN+rVV10, 0.18 (21%) in optB88-vdW and 0.27 (30%) in RPBE. These are too few for a pass.", "A lower arrangement may exist. A fragment that is no step's reactant has seldom had such a start.", "Of 161 random states and tops on covered faces, a search twice as long from another seed found one lower by over 0.1 eV for 29 (18%), by 1.12 eV at most, and only a higher one for 25. It found one for 1 of the 2 that had none.", "In 14 random cases with no spin in the narrower cells, VASP's r²SCAN+rVV10 gave the saddles' heights over their two ends within 0.008 eV of this program's on average (1.0% of their mean size), and 0.04 eV at worst."], "outcome": "The top is a saddle that was converged on DFT's forces, with a negative curvature along its mode. DFT relaxations from its two sides gave the structures before and after it. Those could stop at 0.05 eV/Å, so either may be a shelf and no true minimum.", "top_above_the_reactants_eV": {"covered": {"rev-vdW-DF2": 0.03, "r²SCAN+rVV10": 0.08, "optB88-vdW": 0.04, "RPBE": 0.05, "range": "0.05 eV, of values near zero (0.05 eV without RPBE)"}, "clean": {"rev-vdW-DF2": 0.32, "r²SCAN+rVV10": 0.07, "optB88-vdW": 0.3, "RPBE": 0.77}}, "top_above_the_free_molecule_eV": {"covered": {"rev-vdW-DF2": -8.6, "r²SCAN+rVV10": -9.34, "optB88-vdW": -8.98, "RPBE": -7.51, "range": "1.83 eV, 21% of their mean size (0.74 eV without RPBE)", "signs": "agree"}, "clean": {"rev-vdW-DF2": -3.76, "r²SCAN+rVV10": -4.65, "optB88-vdW": -4.01, "RPBE": -2.29}}, "rise_of_the_top_from_the_clean_face_eV": {"rev-vdW-DF2": -4.83, "r²SCAN+rVV10": -4.69, "optB88-vdW": -4.97, "RPBE": -5.22, "range": "0.53 eV, 11% of their mean size (0.28 eV without RPBE)", "signs": "agree"}, "rates": {"about": "By transition-state theory, at kT/h over the highest in free energy of the top and the two sides, with no tunnelling, diffusion or count of equivalent paths. Where two fragments meet, a constant is per site, and is to be multiplied by both coverages. The adsorbate's atoms vibrate harmonically on a rigid slab, with imaginary modes and those under 50 cm⁻¹ raised to that, which understates the entropy of what is loosely bound. They leave out the layer's own vibrations and the entropy of its arrangements. The products apart have no energy here, so no rise to them is counted.", "°C": [200, 300, 400], "forward": {"rev-vdW-DF2_zero_point_change_to_the_top_eV": -0.01, "rev-vdW-DF2_prefactor_over_the_top_at_300_°C_per_s": "1.8e+12", "log10_rate_constant_per_s": {"rev-vdW-DF2": [12.0, 12.1, 12.1], "r²SCAN+rVV10": [11.6, 11.7, 11.8], "optB88-vdW": [12.0, 12.0, 12.1], "RPBE": [11.8, 11.9, 12.0], "range": [0.4, 0.4, 0.3], "range_without_RPBE": [0.4, 0.4, 0.3]}}, "from_the_gas": {"about": "Of an ideal gas that is trapped at every collision, and then either leaves or takes this step, on 15 sites a nm².", "collisions_per_site_and_s_at_10_Pa": [5500.0, 5000.0, 4600.0], "log10_chance_per_collision": {"rev-vdW-DF2": [0.0, 0.0, 0.0], "r²SCAN+rVV10": [0.0, 0.0, 0.0], "optB88-vdW": [0.0, 0.0, 0.0], "RPBE": [0.0, 0.0, 0.0], "range": [0.0, 0.0, 0.0], "range_without_RPBE": [0.0, 0.0, 0.0]}}}, "in_rev-vdW-DF2": {"apart": {"RhF6*": "F to 1 Al (×3)"}, "along_the_path": {"before": {"eV_against_the_top_on_the_structures_mesh": -0.03, "parting_Rh1–F5_Å": 2.21, "bonded": "Rh to 1 Al; F to 1 Al (×3)"}, "top": {"eV_against_the_top_on_the_structures_mesh": 0.0, "parting_Rh1–F5_Å": 2.3, "bonded": "Rh to 1 Al; F to 1 Al (×3)"}, "after": {"eV_against_the_top_on_the_structures_mesh": -8.3, "parting_Rh1–F5_Å": 3.71, "bonded": "Rh to 4 Al and 1 Rh; F to 2 Al (×5)"}}, "at_the_top": {"bonds_to_the_slab_Å": {"Rh1–Al(l)": [2.84], "F3–Al(l)": [1.72], "F5–Al(l)": [1.74], "F6–Al(l)": [1.72]}, "own_bonds_Å": {"Rh1–F2": 1.88, "Rh1–F3": 2.2, "Rh1–F4": 1.87, "Rh1–F5": 2.3, "Rh1–F6": 2.21, "Rh1–F7": 1.88}, "bader_charge_e": -2.73, "bader_charges_e": {"Rh1": 1.39, "F2": -0.52, "F3": -0.85, "F4": -0.49, "F5": -0.89, "F6": -0.85, "F7": -0.52}, "work_function_eV": {"the_layer_alone": 4.6, "with_it": 6.66}, "wavenumbers_cm-1": "36i 35 58 79 91 94 126 172 189 210 212 214 216 258 273 500 524 534 603 609 614", "structure_Å": "Rh1 0.00 0.00 4.51; F2 -0.05 1.71 5.29; F3 1.84 0.81 3.62; F4 1.34 -0.78 5.55; F5 -1.76 0.99 3.40; F6 0.17 -2.02 3.63; F7 -1.50 -0.75 5.35; Al(l) -0.99 0.52 1.90; Al(l) 2.01 0.60 1.92; Al(l) 0.44 -2.12 1.93"}}, "notes": ["RhF6* is taken as it lands from the gas, with no full bond from its Rh to the slab. A form with one may be much lower, and may be the one in which it lands on another face.", "Past the top further bonds part, to give RhF* + 5 F*, so the path doesn't end at the equation's products."], "doubts": ["Some of these results are doubtful; see the notes after them."], "notes_on_the_results": {"doubts": ["On PET-MAD 106 of 112 starts of RhF6* broke up, so it may split as it lands. Its state is only the lowest that stayed whole.", "RhF6* on the clean face has a moment, but r²SCAN+rVV10 would make the whole slab a magnet. So that method ran without spin, and its energy includes rev-vdW-DF2's change with spin, of -0.07 eV."]}, "run_times": ["a search for a fragment's layers with the learned potential PET-MAD (84 atoms): 578 s on 16 vCPUs (AMD EPYC).", "anneals by molecular dynamics, and relaxations with a learned potential, and not DFT (76 atoms): 73 s on one shared H100.", "relaxations with a learned potential, and not DFT (76 atoms): 1 s on one shared H100.", "rev-vdW-DF2 relaxation of a slab in our DFT code, 5 runs (76 atoms): 26 to 69 s each on 16 vCPUs (AMD EPYC).", "rev-vdW-DF2 single point on a slab in our DFT code, with a search for lower electronic states, 4 runs (76 to 83 atoms): 24 to 837 s each on 16 vCPUs (AMD EPYC, Intel Xeon).", "a search for a fragment's poses with the learned potential PET-MAD (83 atoms): 1,828 s on 16 vCPUs (AMD EPYC).", "a search for a step's saddles with the learned potential PET-MAD (83 atoms): 1,822 s on 16 vCPUs (Intel Xeon).", "rev-vdW-DF2 search for a saddle and its ends in our DFT code, with the learned potential PET-MAD choosing the steps (83 atoms): 3,627 s on 16 vCPUs (Intel Xeon).", "r²SCAN+rVV10 single point on a slab in our DFT code, with a search for lower electronic states, 2 runs (76 to 83 atoms): 311 to 337 s each on 16 vCPUs (AMD EPYC, Intel Xeon).", "optB88-vdW single point on a slab in our DFT code, with a search for lower electronic states, 2 runs (76 to 83 atoms): 37 to 70 s each on 16 vCPUs (AMD EPYC, Intel Xeon).", "RPBE single point on a slab in our DFT code, with a search for lower electronic states, 2 runs (76 to 83 atoms): 44 to 54 s each on 16 vCPUs (AMD EPYC).", "rev-vdW-DF2 force constants of an adsorbate by finite differences in our DFT code, 2 runs (83 atoms): 390 to 483 s each on 16 vCPUs (AMD EPYC, Intel Xeon)."]}